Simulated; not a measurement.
{"formula": "Y2PdAgGa4", "space_group": "Amm2", "property": "Bader charges", "method": {"name": "r²SCAN, with Bader's analysis of the density", "program": "our DFT code", "known_error": "In our tests on over 100 crystals, our DFT code's and VASP's mean charges of an element differed by 0.01 e in the median, and by about 0.3 e at most, in perchlorates, where our DFT code's match a calculation with all the electrons."}, "notes": ["Sites are numbered by element in the order of the structure's list, and are given only where an element's atoms differ by 0.05 e or more.", "A Bader charge is not an oxidation state: in a salt it's usually smaller, and in an alloy it also counts how the atoms share the space.", "Our own script averages the atoms' charges, and gives any maximum of the density on a bond between two like atoms of a non-metal or metalloid to those atoms.", "Electrons between the atoms, as in an electride, count as an atom's unless the density has a maximum there."], "structure": {"cell": {"a": 6.561, "b": 4.476, "c": 10.208}, "sites": [["Y", "2a", 0, 0, 0], ["Y", "2b", 0.5, 0, 0.1826], ["Pd", "2a", 0, 0, 0.2911], ["Ag", "2b", 0.5, 0, 0.889], ["Ga", "4c", 0.193, 0, 0.7123], ["Ga", "4c", 0.2999, 0, 0.4677]], "relaxed_in": "r²SCAN", "starting_structure": "a calculated one from the Open Quantum Materials Database"}, "values": {"mean_charges_e": {"Y": 1.66, "Pd": -1.12, "Ag": -0.87, "Ga": -0.33}, "charges_of_unlike_sites_e": {"Ga1": -0.3, "Ga2": -0.36}, "mean_basin_volumes_Å3": {"Y": 15.7, "Pd": 22.0, "Ag": 21.5, "Ga": 18.8}}, "ground_state": {"method": "r²SCAN", "program": "our DFT code", "energy_above_hull_meV_per_atom": 31, "magnetic_order": "none"}, "run_times": {"this_property": ["Our DFT code, r²SCAN single point with Bader charges (8 atoms, 600 k-points): 40 s on 4 vCPUs (AMD EPYC)."]}}